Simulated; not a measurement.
{"material": "amorphous SiO₂/largely crystalline HfO₂ with an oxide layer of 75% B and 25% Ag", "family": "dipole layers between amorphous silica and largely crystalline hafnia", "design": {"dopant": "Ag", "codopant": "B", "share": 75}, "added_cations_1e14_per_cm2": {"Ag": 1.81, "B": 5.44}, "method": "Learned potentials made this structure. NEP89 quenched the two films, and PET-MAD relaxed them, and then, with every mass set to 25 u, melted the middle of the stack at 5000 K, held it at 3200 K for 4.5 ps, cooled it to 1400 K in 9 ps and then to 100 K, and relaxed it. r²SCAN at 500 eV (PAW, Γ point, dipole correction) then relaxed it for up to 12 steps, towards 0.12 eV/Å. Atoms tagged 0 stayed where the potentials put them, and those tagged 2 moved as one body. The undoped stacks' and crystalline oxides' values were calculated beforehand in the DFT code, with the same PAW files. A threshold shift is the vacuum step of a blank, which is the same stack with a layer of HfO₂, less this stack's.", "check_against_measurements": "This method missed its check: for six elements, differences between mean shifts were 0.32 V off, where 0.25 was allowed and predicting no change gives 0.44. That supports a large change's direction, and not its size. The other quantities are unchecked. No measured shift was compared for Ag. No measured shift was compared for B.", "limits": "There is no silicon channel, gate metal or fixed charge, and the layer was put at the interface by hand. The potentials have no explicit long-range electrostatics. PET-MAD's energies favour large dipoles more than r²SCAN's do, so it probably exaggerates differences between layers. The slab's free faces can set its gap. The melt's height is fixed by an assumed volume for each oxide, which the added thickness mostly repeats.", "note": "This is one small glass. Its step scatters from glass to glass by 0.6 to 1.2 V, depending on the layer, so only the mean of many is a prediction. A state's shares are as the DFT code divides it among the atoms, and another division would give other shares.", "zero_of_the_shifts": "The blank only adds HfO₂ to HfO₂, which should shift nothing, yet its vacuum step lies 0.26 ± 0.05 V from that of the stack with no layer, for an unknown cause. So the zero of these shifts is unsure by about that much, and those from the blank were mostly more negative than the measured ones.", "threshold_shift_of_all_cells_V": {"mean": -0.613, "standard_error": 0.095, "cells": 127, "mean_from_the_stack_with_no_layer": -0.352}, "r2SCAN": {"vacuum_step_hafnia_less_silica_eV": 0.989, "slab_gap_eV": 2.228, "highest_filled_state_shares": {"Si": 0.0, "O": 0.95, "Hf": 0.04, "Ag": 0.0, "B": 0.01}, "lowest_empty_state_shares": {"Si": 0.09, "O": 0.46, "Hf": 0.0, "Ag": 0.44, "B": 0.0}, "threshold_shift_V": -2.59, "largest_force_left_eV_per_angstrom": 0.112, "dopants": {"Ag": {"effective_coordination_number": 3.16, "oxygen_bond_angstrom": 2.326, "share_of_its_oxygens_on_Si": 0.86, "share_of_its_oxygens_on_Hf": 0.43}, "B": {"effective_coordination_number": 2.93, "oxygen_bond_angstrom": 1.372, "share_of_its_oxygens_on_Si": 0.2, "share_of_its_oxygens_on_Hf": 0.73}}, "Si_O_Si_bridges": 43, "oxygens_on_one_Si": 10, "O_O_bonds": 0}, "structure_from_the_learned_potentials": {"cell_angstrom": [10.5, 10.5, 29.0], "elements": "Si Si Si Si O Si O O O O O O O O Si O Si O O O O Si Si O Si O Si Si O Si O Si O O Si O O Si Si O Si O O O Si O Si O O O O O O O O Si O O O Si O O O O O O Si O O O Si O O O O Hf Hf Hf O O Hf O Hf O Hf O O Hf O O Hf Hf O O Hf Hf O O Hf Hf O O O O Hf O O Hf O Hf O O Hf O O O O O O O Hf O O O O Hf Hf O O O O O Hf Hf O O O O O O O O Hf Hf Ag O O O O O B B O B O O B Ag O O B B", "tags": "101101010100101010011001100100000010100100011100110111110010110101011110122222222111122111122121111111221112212121212212111211212211122212122222111111111111111111", "positions_angstrom": [[3.204, 9.33, 14.844], [0.029, 0.477, 6.437], [3.704, 1.384, 11.326], [1.178, 1.063, 9.986], [0.359, 4.674, 5.797], [8.91, 2.24, 11.083], [9.82, 3.483, 7.82], [7.695, 1.161, 11.301], [0.684, 6.24, 8.007], [6.796, 9.29, 11.987], [0.181, 1.954, 5.785], [3.672, 9.9, 8.089], [7.638, 3.281, 14.608], [10.15, 7.222, 5.808], [4.114, 4.093, 9.621], [7.643, 7.976, 5.886], [9.663, 5.929, 10.359], [6.54, 6.491, 7.684], [8.519, 3.264, 5.517], [6.263, 10.234, 9.446], [0.09, 7.318, 13.153], [5.299, 6.483, 8.696], [2.772, 0.63, 7.487], [4.286, 1.433, 12.804], [7.276, 10.181, 10.741], [7.267, 3.893, 7.739], [9.726, 9.904, 8.958], [1.257, 5.621, 9.438], [4.418, 3.445, 8.188], [9.18, 8.419, 6.313], [9.658, 9.838, 5.637], [4.358, 3.107, 6.618], [4.987, 6.878, 5.606], [2.139, 1.494, 8.715], [9.149, 3.445, 14.001], [1.559, 10.446, 6.645], [4.471, 9.22, 13.842], [0.732, 6.16, 6.377], [6.57, 6.749, 6.096], [5.016, 7.984, 9.384], [3.713, 6.039, 6.268], [9.44, 8.628, 7.932], [3.912, 6.239, 7.872], [4.132, 2.807, 10.612], [4.74, 9.606, 9.34], [0.536, 6.919, 10.291], [8.556, 4.02, 8.694], [9.779, 0.637, 7.881], [2.489, 0.256, 14.896], [9.982, 2.822, 15.196], [2.232, 6.563, 5.876], [10.23, 1.704, 10.309], [5.256, 5.272, 9.799], [8.13, 7.327, 14.036], [8.233, 3.313, 10.092], [9.213, 6.462, 13.145], [7.074, 5.351, 5.446], [8.817, 5.601, 9.017], [9.308, 2.795, 12.516], [9.993, 3.36, 6.208], [8.736, 6.351, 11.6], [2.062, 1.256, 11.316], [3.708, 4.437, 5.92], [0.726, 9.982, 9.69], [3.584, 1.677, 6.529], [0.193, 4.622, 10.252], [7.146, 3.866, 6.114], [2.66, 4.886, 9.673], [4.068, 10.43, 10.597], [8.696, 9.671, 10.146], [1.26, 6.918, 14.245], [5.812, 2.971, 5.884], [2.578, 0.864, 17.977], [0.71, 6.689, 23.501], [7.714, 6.688, 23.494], [4.213, 0.07, 22.024], [5.962, 2.734, 23.124], [7.713, 0.072, 22.025], [5.963, 4.205, 21.732], [9.465, 6.733, 21.539], [9.462, 2.734, 23.131], [4.785, 6.511, 14.659], [4.811, 7.07, 16.628], [0.143, 2.636, 19.19], [6.067, 8.198, 13.498], [5.964, 6.732, 21.538], [9.463, 4.205, 21.74], [3.485, 1.942, 14.675], [0.515, 6.628, 15.624], [4.204, 5.635, 19.85], [2.202, 6.107, 19.156], [7.713, 5.32, 22.021], [7.709, 3.882, 23.552], [2.004, 8.362, 18.838], [0.713, 5.322, 22.027], [6.179, 1.491, 19.341], [5.171, 8.025, 18.434], [2.381, 4.062, 18.681], [8.43, 2.766, 16.572], [3.652, 9.782, 18.346], [5.244, 1.089, 15.38], [0.529, 5.36, 19.91], [2.459, 1.485, 21.542], [2.462, 9.458, 21.74], [9.516, 0.748, 19.202], [0.879, 0.445, 20.02], [9.056, 1.105, 17.319], [0.711, 0.072, 22.027], [5.964, 1.482, 21.541], [4.2, 4.073, 17.812], [2.459, 6.736, 21.543], [5.567, 6.587, 12.493], [4.213, 5.32, 22.023], [5.413, 0.325, 17.658], [4.214, 6.687, 23.497], [2.376, 3.303, 13.676], [9.462, 9.456, 21.735], [4.214, 3.88, 23.55], [4.388, 0.085, 19.955], [5.964, 9.454, 21.734], [5.977, 6.483, 19.453], [3.235, 6.081, 17.329], [4.518, 2.698, 19.224], [0.712, 1.439, 23.502], [7.689, 5.494, 19.875], [9.293, 4.18, 19.349], [2.462, 2.734, 23.127], [7.661, 0.11, 19.885], [7.711, 9.13, 23.552], [0.71, 9.132, 23.552], [5.782, 5.535, 17.62], [7.919, 2.655, 19.347], [2.088, 2.045, 19.472], [2.461, 7.984, 23.128], [4.213, 9.129, 23.551], [0.713, 3.882, 23.554], [9.455, 5.039, 13.772], [7.713, 1.439, 23.501], [4.143, 4.766, 13.132], [4.212, 1.438, 23.496], [2.463, 4.206, 21.738], [9.462, 1.485, 21.545], [5.963, 7.982, 23.124], [9.462, 7.983, 23.125], [6.353, 2.076, 13.334], [9.047, 4.41, 17.444], [8.876, 7.373, 16.411], [3.666, 8.824, 16.333], [2.13, 8.264, 14.222], [2.04, 5.661, 13.691], [10.202, 7.025, 16.64], [0.634, 8.447, 18.442], [6.688, 8.048, 15.62], [5.669, 1.238, 16.648], [6.393, 2.328, 17.136], [10.222, 9.379, 18.465], [4.816, 5.914, 13.414], [1.305, 8.756, 11.64], [3.753, 3.241, 16.142], [0.299, 7.143, 17.872], [7.946, 7.57, 15.458], [2.826, 4.538, 13.531]]}, "structure_after_r2SCAN": {"cell_angstrom": [10.5, 10.5, 29.0], "elements": "Si Si Si Si O Si O O O O O O O O Si O Si O O O O Si Si O Si O Si Si O Si O Si O O Si O O Si Si O Si O O O Si O Si O O O O O O O O Si O O O Si O O O O O O Si O O O Si O O O O Hf Hf Hf O O Hf O Hf O Hf O O Hf O O Hf Hf O O Hf Hf O O Hf Hf O O O O Hf O O Hf O Hf O O Hf O O O O O O O Hf O O O O Hf Hf O O O O O Hf Hf O O O O O O O O Hf Hf Ag O O O O O B B O B O O B Ag O O B B", "tags": "101101010100101010011001100100000010100100011100110111110010110101011110122222222111122111122121111111221112212121212212111211212211122212122222111111111111111111", "positions_angstrom": [[3.162, 9.356, 14.789], [0.029, 0.477, 6.437], [3.706, 1.397, 11.331], [1.178, 1.051, 9.988], [0.359, 4.674, 5.797], [8.9, 2.22, 11.076], [9.82, 3.483, 7.82], [7.678, 1.159, 11.256], [0.684, 6.24, 8.007], [6.782, 9.285, 11.948], [0.181, 1.954, 5.785], [3.672, 9.9, 8.089], [7.654, 3.343, 14.589], [10.15, 7.222, 5.808], [4.105, 4.103, 9.619], [7.643, 7.976, 5.886], [9.658, 5.95, 10.358], [6.54, 6.491, 7.684], [8.519, 3.264, 5.517], [6.275, 10.221, 9.407], [0.068, 7.315, 13.123], [5.299, 6.483, 8.696], [2.772, 0.63, 7.487], [4.297, 1.473, 12.801], [7.272, 10.18, 10.721], [7.267, 3.893, 7.739], [9.726, 9.904, 8.958], [1.249, 5.638, 9.452], [4.418, 3.445, 8.188], [9.18, 8.419, 6.313], [9.658, 9.838, 5.637], [4.358, 3.107, 6.618], [4.987, 6.878, 5.606], [2.139, 1.494, 8.715], [9.159, 3.447, 13.975], [1.559, 10.446, 6.645], [4.393, 9.215, 13.74], [0.732, 6.16, 6.377], [6.57, 6.749, 6.096], [5.006, 7.985, 9.371], [3.713, 6.039, 6.268], [9.44, 8.628, 7.932], [3.912, 6.239, 7.872], [4.106, 2.819, 10.6], [4.746, 9.611, 9.34], [0.529, 6.941, 10.283], [8.556, 4.02, 8.694], [9.779, 0.637, 7.881], [2.434, 0.275, 14.798], [9.998, 2.834, 15.161], [2.232, 6.563, 5.876], [10.227, 1.684, 10.304], [5.257, 5.268, 9.787], [8.098, 7.304, 13.999], [8.243, 3.308, 10.084], [9.191, 6.462, 13.118], [7.074, 5.351, 5.446], [8.817, 5.601, 9.017], [9.302, 2.756, 12.507], [9.993, 3.36, 6.208], [8.702, 6.375, 11.569], [2.068, 1.231, 11.312], [3.708, 4.437, 5.92], [0.731, 9.974, 9.673], [3.584, 1.677, 6.529], [0.19, 4.642, 10.265], [7.146, 3.866, 6.114], [2.658, 4.91, 9.665], [4.096, 10.461, 10.584], [8.697, 9.656, 10.139], [1.234, 6.898, 14.222], [5.812, 2.971, 5.884], [2.645, 0.954, 17.856], [0.754, 6.776, 23.416], [7.758, 6.776, 23.409], [4.257, 0.157, 21.938], [6.006, 2.822, 23.039], [7.757, 0.159, 21.94], [6.007, 4.292, 21.646], [9.509, 6.821, 21.453], [9.506, 2.821, 23.045], [4.86, 6.555, 14.593], [4.824, 7.132, 16.587], [0.198, 2.705, 19.124], [6.026, 8.228, 13.474], [6.008, 6.82, 21.453], [9.507, 4.292, 21.655], [3.433, 1.978, 14.688], [0.451, 6.532, 15.561], [4.26, 5.69, 19.753], [2.248, 6.178, 19.105], [7.757, 5.407, 21.936], [7.753, 3.969, 23.466], [2.02, 8.414, 18.74], [0.757, 5.409, 21.941], [6.233, 1.544, 19.257], [5.199, 8.088, 18.365], [2.421, 4.13, 18.614], [8.468, 2.824, 16.586], [3.666, 9.852, 18.28], [5.184, 1.109, 15.332], [0.574, 5.448, 19.823], [2.503, 1.573, 21.456], [2.506, 9.545, 21.655], [9.58, 0.796, 19.126], [0.956, 0.497, 19.912], [9.151, 1.159, 17.245], [0.755, 0.159, 21.942], [6.008, 1.569, 21.456], [4.228, 4.158, 17.759], [2.503, 6.823, 21.458], [5.534, 6.647, 12.396], [4.257, 5.408, 21.937], [5.455, 0.346, 17.594], [4.258, 6.774, 23.412], [2.386, 3.334, 13.603], [9.506, 9.544, 21.65], [4.258, 3.967, 23.464], [4.394, 0.174, 19.869], [6.008, 9.541, 21.649], [6.037, 6.549, 19.385], [3.256, 6.155, 17.254], [4.582, 2.769, 19.125], [0.756, 1.527, 23.416], [7.732, 5.551, 19.783], [9.363, 4.26, 19.282], [2.506, 2.821, 23.042], [7.706, 0.198, 19.796], [7.755, 9.218, 23.466], [0.754, 9.219, 23.467], [5.814, 5.605, 17.533], [7.967, 2.733, 19.173], [2.142, 2.107, 19.393], [2.505, 8.072, 23.043], [4.257, 9.216, 23.466], [0.757, 3.969, 23.469], [9.47, 5.023, 13.678], [7.757, 1.526, 23.415], [4.167, 4.797, 13.087], [4.256, 1.525, 23.411], [2.507, 4.294, 21.653], [9.506, 1.572, 21.459], [6.007, 8.07, 23.039], [9.506, 8.07, 23.039], [6.173, 2.434, 13.389], [9.148, 4.502, 17.37], [8.868, 7.414, 16.357], [3.678, 8.887, 16.264], [2.064, 8.268, 14.242], [2.063, 5.7, 13.607], [10.183, 7.016, 16.584], [0.651, 8.493, 18.355], [6.694, 8.139, 15.565], [5.686, 1.251, 16.577], [6.439, 2.33, 17.026], [10.229, 9.415, 18.394], [4.834, 5.958, 13.345], [1.26, 8.819, 11.722], [3.773, 3.324, 16.076], [0.321, 7.189, 17.78], [7.934, 7.611, 15.41], [2.843, 4.569, 13.468]]}, "run_times": ["melt and quench of 2 cells with the learned potential PET-MAD, 64 runs (162 atoms): 2,825 to 5,617 s each on 4 vCPUs (AMD EPYC, Intel Xeon).", "r²SCAN relaxation, 127 runs (162 atoms): 125 to 1,172 s each on 16 vCPUs (AMD EPYC, Intel Xeon).", "HSE06 single point, 4 runs (162 atoms): 470 to 717 s each on 16 vCPUs (AMD EPYC, Intel Xeon)."]}